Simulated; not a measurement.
{"formula": "LaMgNi2", "space_group": "Pnma", "property": "plasma frequency and Fermi velocity", "method": {"name": "r²SCAN", "program": "The DFT code and BoltzTraP2 26.3.1", "known_error": "In our tests on 28 metals, its plasma frequencies missed the measured ones by 13% in the median and were mostly too high, most of all in the magnets Fe and FeSn, at 1.7 and 2.6 times the measured."}, "notes": ["BoltzTraP2 interpolated the bands from 780 irreducible k-points. The sums over the Fermi surface are at 300 K, without spin–orbit coupling. The plasma frequency is Drude's, unscreened. All electrons are taken to have one mean free path λ, which isn't calculated. Correlations that make electrons heavier are left out."], "values": {"plasma_frequency_eV": 2.55, "rms_fermi_velocity_1e5_m_per_s": 2.68, "resistivity_times_mean_free_path_1e-16_ohm_m2": 22.6, "lowest_plasma_frequency_eV": 2.48, "highest_plasma_frequency_eV": 2.67, "resistivity_times_mean_free_path_along_best_axis_1e-16_ohm_m2": 20.0, "resistivity_times_mean_free_path_along_worst_axis_1e-16_ohm_m2": 25.2}, "structure": {"cell": {"a": 7.723, "b": 4.04, "c": 9.988}, "sites": [["La", "4c", 0.1463, 0.25, 0.1355], ["Mg", "4c", 0.4879, 0.25, 0.8935], ["Ni", "4c", 0.1571, 0.25, 0.8346], ["Ni", "4c", 0.2447, 0.25, 0.4215]], "relaxed_in": "r²SCAN", "starting_structure": "a calculated one from the Alexandria database"}, "ground_state": {"method": "r²SCAN", "program": "dft", "energy_above_hull_meV_per_atom": 35, "magnetic_order": "none"}, "notes_on_the_results": {"notes": ["The plasma frequency is 2.67 eV along b, 2.49 along c and 2.48 along a, with a root mean square of 2.55. On their own k-mesh, these sums have 0.67 states per eV and atom at the Fermi level.", "The resistivity times λ is 20.0 × 10⁻¹⁶ Ω m² along b, 23.1 along c and 25.2 along a, with a harmonic mean of 22.6."]}, "run_times": {"this_property": ["r²SCAN single point with band energies, 8 runs (16 atoms, 144 k-points): from 17 s (bands at 54 k-points) to 47 s (bands at 320 k-points) on 16 vCPUs (AMD EPYC), summing to 4.4 min.", "BoltzTraP2, band interpolation and Boltzmann transport, 4 runs (16 atoms, 10 bands): from 3 s (54 irreducible k-points) to 7 s (780 irreducible k-points) on 4 vCPUs (AMD EPYC), summing to 17 s.", "Together these used 71 vCPU-minutes."]}}